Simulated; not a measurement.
{"property": "how strain changes a hop's barrier", "host": "bixbyite Y2O3", "formula": "Y2O3", "defect": "Zn on a site of Y paired with a vacancy of Y", "symbol": "Zn_Y–v_Y", "method": "Plane-wave PAW DFT, in a supercell of 160 sites with one k-point away from Γ, Gaussian smearing of 0.01 eV and no symmetry, at 0 K and without vibrations, dispersion or spin–orbit coupling. The starts are the lowest form and the highest saddle of the lowest path for long-range travel that a search with elastic bands had found in r²SCAN, without strain and with an older build. That path keeps the vacancy within 5.2 Å of the guest. r²SCAN relaxed the atoms to 0.005 eV/Å without strain, and to 0.01 at each strain of the series. The saddle, to twice those forces, came from a minimum-mode search that tested its curvature and order once but not its ends, and was mostly followed by relaxations across that mode and our own Newton steps along it. HSE06 and PBEsol each moved the atoms again, without strain. Each method has its own lattice and elastic constants, and its cutoff's middle is 570 eV in r²SCAN, 510 eV in HSE06 and 510 eV in PBEsol. Each relaxed cell was searched for lower electronic states. A strained one starts from the unstrained structure and magnetic order, so another form may come lower under strain. Dipoles come from the stress less the perfect supercell's, averaged over the defect's own symmetry. Charged formation energies have Kumagai and Oba's correction, with r²SCAN's static permittivity and its slope in the strain. Their dipoles take the band edge's own slope, in place of the program's estimated offset. A barrier is a plain difference of energies.", "known_error": "This kind missed its check against measurements. The main methods missed five measured migration volumes, all small, by 93% of their mean size on average. Only one was in a host with a gap, germanium, where r²SCAN has the right sign but over twice the size. No saddle's anisotropy was checked. A migration volume can depend on the supercell's size, mostly in oxides and Ge. In r²SCAN a larger supercell changed 13 of 77 migration volumes by over 10% and 0.5 Å³, with a median of 19% among those. Ten of them were among the 32 in oxides, and two among the five in Ge.", "definitions": "Strain and stress are positive in tension. The conventional cell's a lies along x and its b in the plane of x and y, and tensors are listed as xx, yy, zz, yz, xz and xy. The elastic dipole is minus the formation energy's slope in the strain, with the atoms' chemical potentials fixed. The relaxation volume is that energy's slope in the pressure, where 1 Å³ is 6.24 meV/GPa. It's the crystal's change of volume at a fixed number of sites. An atom's listed neighbours are only its nearest, and may leave out bonds that are over about a tenth longer. So these volumes and the series leave out the new site that a vacancy's atom may take elsewhere, which its formation volume and enthalpy would include. A charged defect's values depend on where its electrons go, and have the Fermi level tied to the valence band's top unless they name the conduction band. Where a strain splits either edge, dipoles and slopes take its mean. The barrier is the saddle's energy over the lowest form's, which needn't lie beside it, and leaves out the defect's formation. The migration dipole is the saddle's less the mean over the lowest form's orientations, and a positive migration volume means that pressure raises the barrier. Under biaxial strain the crystal is a film on the named plane with a free face, and under uniaxial stress a bar along the named direction with free sides, both by linear elasticity. Slopes are for the printed orientation under each equivalent plane or direction. The series takes at each sign the one that lowers the energy most, as if the defect could turn, and does so for the form and the saddle separately, so it gives the easiest copy of this hop, which needn't be enough for long-range travel. The barrier's slopes hold only while a strain splits the lowest form's orientations by less than kT.", "notes": ["The guest and the vacancy have formal charges of one sign, so the pair may not stay together.", "Another saddle on the path lay within 0.15 eV of this one, and could become the highest under strain.", "Another path's top lay within 0.15 eV of this saddle, and could come lower under strain.", "This charge needn't be the stable one at a given Fermi level.", "The series changes the barrier by more than the margin at which the search met another form. No such rival was strained, so at the larger strains this needn't be the barrier to travel.", "In r²SCAN the correction for the charge's images gives +5 Å³ of the relaxation volume of the lowest form, which is less sure for that.", "At a volume change of -1.5% in r²SCAN, the lowest form may have changed its form, as an atom moved 0.37 Å.", "In r²SCAN the correction for the charge's images gives +5 Å³ of the relaxation volume of the saddle, which is less sure for that."], "host_crystal": {"space_group": "Ia-3", "a_b_c_Å": {"r²SCAN": [10.609, 10.609, 10.609], "HSE06": [10.587, 10.587, 10.587], "PBEsol": [10.544, 10.544, 10.544]}, "volume_per_atom_Å3": {"r²SCAN": 14.93, "HSE06": 14.83, "PBEsol": 14.65}, "bulk_modulus_GPa": {"r²SCAN": 149, "HSE06": 149, "PBEsol": 149}, "elastic_constants_in_r²SCAN_GPa": {"C11": 223, "C12": 112, "C44": 75}, "band_gap_eV": {"r²SCAN": 4.67, "HSE06": 5.69, "PBEsol": 4.12}, "gap_under_pressure_meV_per_GPa": {"r²SCAN": 27.2, "HSE06": 28.9, "PBEsol": 25.6}}, "lowest_form": {"charge": -4, "net_spin_μB": 0, "structure_in_r²SCAN": {"point_group_within_0.1_Å": "1", "in_words": "One Zn has 3 O at 1.90 to 2.01 Å, and lies 0.49 Å from a site of Y, which in the perfect crystal has 6 neighbours at a mean 2.28 Å. A site of Y, which in the perfect crystal has 6 neighbours at a mean 2.28 Å, is empty, with 6 O at 2.58 to 2.74 Å from its middle. The host's other largest moves are O by 0.45 Å, O by 0.36 Å, O by 0.36 Å and O by 0.35 Å.", "nearest_atoms_Å": ["Zn 1.22 -0.12 1.32", "O 0.58 1.37 0.33", "O 2.56 -0.96 0.11", "O -0.07 -1.21 2.42", "O 0.03 1.64 -3.00", "O -2.74 1.83 -0.05", "O -2.48 -1.41 0.39", "O 0.31 -1.60 -2.58", "O -2.94 -1.15 -2.86"]}, "Bader_charges_and_volumes_in_r²SCAN": "Zn +1.29 e and 12.5 Å³; the perfect host's O -1.47 e and 16.2 Å³; the perfect host's Y +2.21 e and 12.9 Å³", "elastic_dipole_eV": {"r²SCAN": [11.0, 12.4, 11.7, -2.4, 4.8, -2.5], "HSE06": [12.5, 14.0, 13.0, -2.2, 4.7, -2.5], "PBEsol": [10.9, 12.2, 11.5, -2.4, 4.4, -2.3]}, "relaxation_volume_Å3": {"r²SCAN": 12.6, "HSE06": 14.1, "PBEsol": 12.5}, "relaxation_volume_with_the_Fermi_level_at_the_conduction_band_Å3": {"r²SCAN": -4.8, "HSE06": -4.4, "PBEsol": -3.9}}, "saddle": {"charge": -4, "net_spin_μB": 0, "structure_in_r²SCAN": {"point_group_within_0.1_Å": "1", "in_words": "One Zn has 5 O at 2.08 to 2.21 Å, and lies 0.27 Å from a site of Y, which in the perfect crystal has 6 neighbours at a mean 2.28 Å. One Y lies between the sites, with 1 O at 2.01 Å, 2 O at 2.25 to 2.32 Å and 1 O at 2.69 Å. A site of Y, which in the perfect crystal has 6 neighbours at a mean 2.28 Å, is empty, with 3 O at 2.28 to 2.34 Å, 2 O at 2.59 to 2.63 Å and 1 O at 2.79 Å from its middle. A site of Y, which in the perfect crystal has 6 neighbours at a mean 2.28 Å, is empty, with 1 O at 2.19 Å and 5 O at 2.40 to 2.65 Å from its middle. The host's other largest moves are O by 0.48 Å, O by 0.43 Å, O by 0.43 Å and O by 0.33 Å.", "nearest_atoms_Å": ["Y -0.55 -0.05 0.93", "Zn 0.92 -0.75 -1.99", "O -0.16 0.71 -0.89", "O 2.68 0.13 -1.31", "O -0.18 0.08 -3.55", "O -0.34 -2.22 -1.06", "O -2.55 0.47 1.97", "O 2.10 -1.98 -3.40", "O -0.12 -1.98 2.00", "O 1.95 -0.02 1.93", "O -0.43 2.79 1.67", "O -3.25 0.27 -0.98", "O -3.16 -2.59 1.75", "O 2.31 3.55 -1.01", "O 2.73 3.15 2.21", "O 2.47 -2.69 -0.28"]}, "Bader_charges_and_volumes_in_r²SCAN": "Zn +1.32 e and 10.7 Å³; Y +2.19 e and 15.1 Å³", "elastic_dipole_eV": {"r²SCAN": [0.1, 1.2, 12.8, -3.7, 1.8, -2.8], "HSE06": [2.2, 3.5, 14.8, -3.3, 1.8, -3.0], "PBEsol": [0.1, 1.6, 12.5, -3.6, 1.7, -2.7]}, "relaxation_volume_Å3": {"r²SCAN": 5.0, "HSE06": 7.3, "PBEsol": 5.1}, "relaxation_volume_with_the_Fermi_level_at_the_conduction_band_Å3": {"r²SCAN": -12.4, "HSE06": -11.2, "PBEsol": -11.3}}, "hop": {"largest_moves_between_its_ends": "Y by (-1.3, -1.3, -0.7) Å and O by (-0.7, -0.1, 0.5) Å", "barrier_eV": {"r²SCAN": 2.4, "HSE06": 2.52, "PBEsol": 2.3}, "migration_dipole_eV": {"r²SCAN": [-11.5, -10.4, 1.1, -3.7, 1.8, -2.8], "HSE06": [-10.9, -9.6, 1.7, -3.3, 1.8, -3.0], "PBEsol": [-11.3, -9.9, 1.0, -3.6, 1.7, -2.7]}, "migration_volume_Å3": {"r²SCAN": -7.5, "HSE06": -6.7, "PBEsol": -7.3}, "slopes_of_the_barrier": {"meV_per_%_of_biaxial_strain": {"(0 0 1)": {"r²SCAN": 231, "HSE06": 222, "PBEsol": 223}, "(0 1 0)": {"r²SCAN": -1, "HSE06": -2, "PBEsol": 1}, "(1 0 0)": {"r²SCAN": -23, "HSE06": -28, "PBEsol": -27}}, "meV_per_%_of_strain_under_uniaxial_stress": {"[1 1 0]": {"r²SCAN": 127, "HSE06": 125, "PBEsol": 122}, "[1 -1 0]": {"r²SCAN": 59, "HSE06": 53, "PBEsol": 58}, "[1 0 -1]": {"r²SCAN": 21, "HSE06": 21, "PBEsol": 21}, "[1 0 1]": {"r²SCAN": -22, "HSE06": -22, "PBEsol": -20}, "[0 1 -1]": {"r²SCAN": -53, "HSE06": -51, "PBEsol": -54}, "[0 1 1]": {"r²SCAN": 34, "HSE06": 28, "PBEsol": 32}}}, "classical_rates_with_an_assumed_prefactor_of_1e13_per_s": {"at_400_°C": {"log10_of_hops_per_s": {"r²SCAN": -5.0, "HSE06": -5.8, "PBEsol": -4.2}, "factor_at_1_GPa_of_pressure": {"r²SCAN": 2.2, "HSE06": 2.1, "PBEsol": 2.2}, "range_of_the_methods_in_decades": 1.6}}}, "agreement_of_the_methods": "Each of the defect's volumes and slopes has 3 methods. Of the 13 that aren't close to zero, they agree on every sign, and their range is a median 11% of the largest size.", "series_in_r²SCAN": {"hydrostatic_pressure": {"volume_change_%": [-1.5, 0.0, 1.5], "pressure_GPa": [2.31, 0.0, -2.16], "lowest_form": {"mean_distance_from_Zn_to_its_3_nearest_O_Å": [2.044, 1.966, 1.962], "mean_distance_from_an_empty_site_of_Y_to_its_neighbours_Å": [2.617, 2.638, 2.662]}, "saddle": {"mean_distance_from_Zn_to_its_5_nearest_O_Å": [2.116, 2.13, 2.145], "mean_distance_from_an_empty_site_of_Y_to_its_neighbours_less_any_that_has_left_its_site_Å": [2.448, 2.47, 2.494]}, "barrier_eV": [2.307, 2.404, 2.503]}, "biaxial_strain_on_(0 0 1)_unless_another_is_named": {"strain_%": [-2.0, -1.0, 0.0, 1.0, 2.0], "stress_GPa": [-4.7, -2.29, 0.0, 2.16, 4.2], "volume_change_per_unit_strain": 0.99, "lowest_form": {"plane": ["(0 1 0)", "(0 1 0)", null, "(1 0 0)", "(1 0 0)"], "mean_distance_from_Zn_to_its_3_nearest_O_Å": [1.958, 1.962, 1.966, 1.959, 1.96], "mean_distance_from_an_empty_site_of_Y_to_its_neighbours_Å": [2.602, 2.62, 2.638, 2.654, 2.67]}, "saddle": {"plane": ["(0 0 1)", "(0 0 1)", null, "(1 0 0)", "(1 0 0)"], "mean_distance_from_Zn_to_its_5_nearest_O_Å": [2.116, 2.123, 2.13, 2.139, 2.147], "mean_distance_from_an_empty_site_of_Y_to_its_neighbours_less_any_that_has_left_its_site_Å": [2.442, 2.455, 2.47, 2.489, 2.511]}, "barrier_eV": [1.92, 2.173, 2.404, 2.382, 2.347]}, "uniaxial_stress_along_[1 1 0]_unless_another_is_named": {"strain_%": [-1.0, 0.0, 1.0], "stress_GPa": [-1.81, 0.0, 1.76], "volume_change_per_unit_strain": 0.4, "lowest_form": {"direction": ["[1 0 -1]", null, "[1 0 1]"], "mean_distance_from_Zn_to_its_3_nearest_O_Å": [1.959, 1.966, 1.96], "mean_distance_from_an_empty_site_of_Y_to_its_neighbours_Å": [2.631, 2.638, 2.645]}, "saddle": {"direction": ["[1 1 0]", null, "[0 1 -1]"], "mean_distance_from_Zn_to_its_5_nearest_O_Å": [2.128, 2.13, 2.133], "mean_distance_from_an_empty_site_of_Y_to_its_neighbours_less_any_that_has_left_its_site_Å": [2.463, 2.47, 2.476]}, "barrier_eV": [2.338, 2.404, 2.397]}}, "run_times": ["r²SCAN relaxation and search for lower states of the perfect supercell, in the DFT code (160 atoms): 117 s on 16 vCPUs (AMD EPYC).", "r²SCAN relaxation and search for lower states, in the DFT code (159 atoms): 288 s on 16 vCPUs (Intel Xeon 6975P-C).", "r²SCAN relaxations and searches for lower states under strain of the perfect supercell, in the DFT code, 8 runs (160 atoms): 205 to 550 s each on 16 vCPUs (AMD EPYC).", "r²SCAN relaxations and searches for lower states under strain, in the DFT code (159 atoms): 2,108 s on 16 vCPUs (AMD EPYC 9755).", "r²SCAN saddle search and search for lower states, in the DFT code (159 atoms): 832 s on 16 vCPUs (AMD EPYC 9755).", "r²SCAN saddle searches and searches for lower states under strain, in the DFT code (159 atoms): 2,297 s on 16 vCPUs (AMD EPYC 9755).", "HSE06 relaxation and search for lower states of the perfect supercell, in the DFT code (160 atoms): 39 s on one H200.", "HSE06 relaxation and search for lower states, in the DFT code (159 atoms): 40 s on one H100.", "HSE06 saddle search and search for lower states, in the DFT code (159 atoms): 38 s on one H100.", "PBEsol relaxation and search for lower states of the perfect supercell, in the DFT code (160 atoms): 136 s on 8 vCPUs (AMD EPYC).", "PBEsol relaxation and search for lower states, in the DFT code (159 atoms): 225 s on 8 vCPUs (AMD EPYC 9755).", "PBEsol saddle search and search for lower states, in the DFT code (159 atoms): 227 s on 8 vCPUs (AMD EPYC 9755)."]}